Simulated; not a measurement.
{"formula": "Hf2W4Al3C3", "space_group": "C2/c", "property": "Bader charges", "method": {"name": "r²SCAN, with Bader's analysis of the density", "program": "our DFT code", "known_error": "In our tests on over 100 crystals, our DFT code's and VASP's mean charges of an element differed by 0.01 e in the median, and by about 0.3 e at most, in perchlorates, where our DFT code's match a calculation with all the electrons."}, "notes": ["Sites are numbered by element in the order of the structure's list, and are given only where an element's atoms differ by 0.05 e or more.", "A Bader charge is not an oxidation state: in a salt it's usually smaller, and in an alloy it also counts how the atoms share the space.", "Our own script averages the atoms' charges, and gives any maximum of the density on a bond between two like atoms of a non-metal or metalloid to those atoms.", "Electrons between the atoms, as in an electride, count as an atom's unless the density has a maximum there.", "The values leave out spin–orbit coupling."], "structure": {"cell": {"a": 9.248, "b": 5.352, "c": 13.893, "beta": 103.23}, "sites": [["Hf", "8f", 0.044, 0.0828, 0.8862], ["W", "8f", 0.1092, 0.4106, 0.0803], ["W", "8f", 0.2264, 0.4182, 0.4197], ["Al", "4e", 0, 0.4357, 0.25], ["Al", "8f", 0.2387, 0.1527, 0.2501], ["C", "4c", 0.25, 0.25, 0], ["C", "8f", 0.0813, 0.2432, 0.4999]], "relaxed_in": "r²SCAN", "starting_structure": "a calculated one from the Open Quantum Materials Database"}, "values": {"mean_charges_e": {"Hf": 1.6, "W": -0.21, "Al": 0.95, "C": -1.74}, "charges_of_unlike_sites_e": {"Al1": 0.92, "Al2": 0.97}, "mean_basin_volumes_Å3": {"Hf": 14.2, "W": 18.9, "Al": 11.0, "C": 10.1}}, "ground_state": {"method": "r²SCAN", "program": "our DFT code", "energy_above_hull_meV_per_atom": 85, "magnetic_order": "none"}, "run_times": {"this_property": ["Our DFT code, r²SCAN single point with Bader charges (24 atoms, 300 k-points): 77 s on 16 vCPUs (Intel Xeon)."]}}